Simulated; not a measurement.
{"formula": "BaBi2Ta2O9", "space_group": "I4/mmm", "property": "vacancy", "of": {"defect": "Ta vacancy", "charge": 0}, "method": {"name": "r²SCAN supercell, relaxed in a fixed cell", "program": "dft", "known_error": "In 25 pure metals the vacancy's energy was 0.3 eV from the measured one on average and up to 1.1 eV off, and five vacancies other than O's in compounds with a gap were 0.2 to 1.1 eV too low; no alloy or metallic compound was checked, and of magnetic compounds only two oxides, whose O vacancies were 0.3 and 0.9 eV too high."}, "notes": ["Those differ slightly, which adds to the error of any difference between the runs, and can by itself fail a check.", "Only the neutral defect was calculated, though in a crystal with a gap a charged one may cost less.", "The values leave out spin–orbit coupling.", "The remaining notes are on the crystal's structure and ground state.", "A real form can lie above another if it is made at high pressure or temperature. DFT can also misrank two forms, as r²SCAN puts rutile above anatase, and hcp Co above bcc.", "With spin–orbit coupling a gap in r²SCAN is usually too narrow, so it needn't be nearer the real one than the gap without."], "structure": {"cell": {"a": 3.936, "c": 24.772}, "sites": [["Ba", "2a", 0, 0, 0], ["Bi", "4e", 0, 0, 0.2013], ["Ta", "4e", 0, 0, 0.411], ["O", "2b", 0, 0, 0.5], ["O", "4d", 0, 0.5, 0.25], ["O", "4e", 0, 0, 0.3357], ["O", "8g", 0, 0.5, 0.0816]], "relaxed_in": "r²SCAN", "starting_structure": "a calculated one from the Materials Project"}, "values": {"formation_energy_with_its_atom_put_in_its_element_eV": null, "element_as": null, "change_of_net_moment_muB": null}, "ground_state": {"method": "r²SCAN", "program": "dft", "energy_above_hull_meV_per_atom": 17, "magnetic_order": "none"}, "notes_on_the_results": {"notes": ["Its energy isn't settled. Of the 82 atoms over 5.2 Å away, it moves 7 by more than the 0.5 Å that is allowed. The largest such move is Bi's 0.57 Å, so the supercell may be too small for it, or the crystal unstable. The crystal itself has a lower form, into which the defect lets it relax. With the atom put back, the supercell of 126 atoms relaxes to 12 meV per atom under the crystal, or 1.45 eV in all. There Bi has moved furthest, by 0.52 Å, and to within 0.1 Å the space group is Fmm2. In a supercell of 126 atoms that repeats every 11.8 Å, the calculation gave 14.54 eV for the vacancy, against bcc Ta (space group Im-3m). That is after 0.40 eV was taken off, by an estimate, for electrons or holes that crowd the bands. The vacancy is set against the supercell relaxed without it, which lies 1.45 eV under the undistorted crystal. A lone vacancy's energy in this crystal may be very different, so nothing here counts as a value. A learned potential (PET-OMat) finds the crystal itself ready to distort, as DFT does, so DFT started from the undistorted crystal. There was no general search for other minima, and one may be lower. Nine further starting structures for DFT had a new bond or two between the vacancy's anions, or one anion moved into the empty site. One of the second kind gave the lowest form. Its lead over the other forms may include the crystal's own gain.", "The remaining notes are on the crystal's structure and ground state.", "The crystal lies 17 meV per atom above another structure of this formula, one built by analogy with a form of BaBi₂Nb₂O₉, in space group Cmc2_1.", "Without spin–orbit coupling, a wide gap in r²SCAN of an oxide of Bi is typically within about 10% of the measured edge of absorption."]}, "run_times": {"this_property": ["The learned potential PET-OMat, relaxations of a supercell with a vacancy (125 atoms, 1 defect position): 2.5 min on 16 vCPUs (Intel Xeon).", "r²SCAN relaxation in a fixed cell (125 atoms, 9 k-points, 20 steps): 8.6 min on 4 vCPUs (AMD EPYC 9R45).", "r²SCAN relaxation in a fixed cell, 2 runs (125 atoms, 9 k-points, spin-polarised): 4.0 min (13 steps) and 9.3 min (14 steps) on 16 vCPUs (AMD EPYC).", "r²SCAN single point, 3 runs: from 6 s (14 atoms, 81 k-points) to 6.4 min (125 atoms, 9 k-points, spin-polarised) on 4 vCPUs (Intel Xeon 6975P-C), summing to 6.7 min.", "r²SCAN single point, 3 runs (125 atoms, 9 k-points, spin-polarised): 5.5 to 9.5 min each on 16 vCPUs, summing to 22 min.", "r²SCAN relaxation in a fixed cell, 20 runs (9 k-points): from 2.2 min (125 atoms, 11 steps) to 7.1 min (125 atoms, spin-polarised, 12 steps) on 16 vCPUs, summing to 85 min.", "r²SCAN single point, 21 runs: from 88 s (125 atoms, 9 k-points, spin-polarised) to 5.6 min (125 atoms, 16 k-points, spin-polarised) on 16 vCPUs, summing to 49 min.", "Together these used 47 vCPU-hours.", "Its runs, timed or not, include those on the perfect crystal, but not any shared ones behind its element's energy."]}}